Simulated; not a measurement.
{"formula": "Na2VO(P2O7)", "space_group": "P2_1/c", "property": "effective masses", "method": {"name": "r²SCAN+U without spin–orbit coupling or phonons, as the bare bands' conductivity masses, averaged over each edge's carriers at 300 K", "program": "The DFT code and BoltzTraP2 26.3.1"}, "notes": ["A carrier's mass is the harmonic mean over directions.", "The distance to the next band is the least at one k-point, among the states within 0.1 eV of the edge.", "A density-of-states mass is that of one band with both spins which would hold as many carriers.", "The moments are held in their order, which a real crystal may have lost at 300 K. Another order, even of nearly the same energy, can halve or double a heavy mass.", "Values are capped at 50 mₑ. A heavier mass is only rough, and the interpolation's noise can make it far too light.", "These masses can depend strongly on the U, and with the same U two codes differed by a quarter in one of our tests. Real carriers in such a crystal may hop as small polarons, which are left out.", "Coordinates of k are in the reciprocal axes of the conventional cell.", "The remaining notes are on the crystal's structure and ground state.", "r²SCAN+U can choose the wrong magnetic order, or give one to a crystal that really has none.", "A U can give moments to a compound with one d electron that really has none, as it does the metal SrVO₃, and VO₂, whose ions really pair."], "caution": "Some of these results are doubtful; see the notes after them.", "structure": {"cell": {"a": 7.694, "b": 13.344, "c": 6.284, "beta": 99.56}, "sites": [["Na", "4e", 0.03, 0.1306, 0.4401], ["Na", "4e", 0.4342, 0.2123, 0.34], ["V", "4e", 0.2719, 0.5753, 0.7336], ["P", "4e", 0.1404, 0.1344, 0.9609], ["P", "4e", 0.328, 0.5187, 0.252], ["O", "4e", 0.0332, 0.6393, 0.6977], ["O", "4e", 0.1351, 0.0626, 0.1463], ["O", "4e", 0.2132, 0.2359, 0.0298], ["O", "4e", 0.2159, 0.5339, 0.0294], ["O", "4e", 0.27, 0.5907, 0.4145], ["O", "4e", 0.2854, 0.0924, 0.8205], ["O", "4e", 0.3912, 0.6717, 0.8184], ["O", "4e", 0.4766, 0.0246, 0.2555]], "relaxed_in": "r²SCAN+U (U = 1 eV on V)", "starting_structure": "a calculated one from the Materials Project"}, "values": {"electron_mass_mₑ": 23, "electron_masses_by_direction_mₑ": {"along c": 7.8, "normal to the bc plane": "over 50", "along b": "over 50"}, "electron_density_of_states_mass_mₑ": 14, "effective_density_of_conduction_states_at_300_K_per_cm3": 1.4e+21, "conduction_bottom_at": "zone-boundary point k = (0.5, 0, −0.5)", "distance_to_the_next_conduction_band_of_its_spin_eV": 0.0, "distance_to_the_conduction_bottom_of_the_other_spin_eV": 0.02, "hole_mass_mₑ": 8.6, "hole_masses_by_direction_mₑ": {"at 3° from c": 3.1, "at 3° from the normal to the bc plane": 45, "along b": "over 50"}, "hole_density_of_states_mass_mₑ": 5.0, "effective_density_of_valence_states_at_300_K_per_cm3": 2.8e+20, "valence_top_at": "zone-boundary point k = (0, 0.5, 0)", "distance_to_the_next_valence_band_of_its_spin_eV": 0.09, "distance_to_the_valence_top_of_the_other_spin_eV": 0.13}, "ground_state": {"method": "r²SCAN+U", "program": "dft", "energy_above_hull_meV_per_atom": 9, "magnetic_order": "ferrimagnetic", "kind_of_order_is_decided_in_this_method": false}, "notes_on_the_results": {"notes": ["Electrons, whose edge lies at the zone-boundary point k = (0.5, 0, −0.5): 7.76 mₑ along c, 450 normal to the bc plane and 3000 along b, with a harmonic mean of 22.8. Their density-of-states mass, that of one band with both spins which would hold as many carriers as all their valleys do, is 14.4 mₑ. Two bands of one spin meet at the edge, to within 5 meV. The other spin's edge lies about 0.02 eV higher.", "Holes, whose edge lies at the zone-boundary point k = (0, 0.5, 0): 3.06 mₑ at 3° from c, 45.2 at 3° from the normal to the bc plane and over 100000 along b, with a harmonic mean of 8.59. Their density-of-states mass, that of one band with both spins which would hold as many carriers as all their valleys do, is 4.95 mₑ. At the edge's own wavevector, the next band of its spin lies 0.16 eV lower. Among the states within 0.1 eV of the edge, that vertical distance falls to about 0.09 eV. The other spin's edge lies about 0.13 eV lower.", "The gap of these bands, 2.35 eV, is well under HSE06's, 4.04, but HSE06 can overstate the gaps of such compounds, so either may be the nearer.", "The remaining notes are on the crystal's structure and ground state.", "Learned potentials relaxed some other structures of this formula and put them higher, and DFT didn't calculate them, so one may still be lower.", "The magnetic order is undecided, since the lowest states are too close to rank with confidence.", "The gap depends on the order: in r²SCAN+U and on the same k-points, another state, with opposed spins and no net moment, has a gap that is 0.17 eV wider."], "on_the_method": {"known_error": "We have no test on magnets or on bands as narrow as its electrons' and holes', whose masses depend strongly on the functional and the U, and whose real carriers often hop as small polarons."}}, "run_times": {"this_property": ["r²SCAN+U single point with band energies, 5 runs (52 atoms, 64 k-points, spin-polarised): from 99 s (bands at 2 k-points) to 10 min (bands at 320 k-points) on 16 vCPUs (AMD EPYC), summing to 31 min.", "BoltzTraP2, band interpolation and Boltzmann transport (52 atoms, 12 bands, 260 irreducible k-points): 4 s on 4 vCPUs (AMD EPYC).", "Together these used 8.2 vCPU-hours."]}}